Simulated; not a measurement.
{"formula": "LuAgSi", "space_group": "P-62m", "property": "orbital make-up of the electronic states", "method": {"name": "r²SCAN, with Löwdin's projections of the states", "program": "our DFT code", "known_error": "In our tests on 61 crystals, our DFT code and VASP agreed within 0.05 eV on a centre and 1 point on a share nine times in ten, but another choice of orbitals often changes a share by 10 to 60% of itself, and typically moves a centre by 0.1 eV, or by 0.3 for an early metal's d and 0.7 for a metal's p."}, "notes": ["Our DFT code projects the states on free atoms' orbitals, made orthogonal by Löwdin's method, and our own script averages over energy, so counts and shares are approximate.", "A shell's centre is the mean energy of the middle 80% of its filled states, over all its element's atoms, and its marks are the means around their 10% and 90% points. Its count includes its share of the bonds, so a formally empty shell has one too.", "Energies are from the Fermi level, and states are counted down to −12 eV, or −17 for Lu 5d and Si 3p. A shell may have gaps between its marks, so its centre is a mean and needn't be a level. Weight in a distant band can pull a mark far out, and the centre too.", "Densities of states are of both spins, and are converged to about 5%, except beside narrow peaks and in dips. Those at the Fermi level are averaged over about 0.1 eV, so beside a steep edge they take in its tail.", "The rest of the states lies in shells that aren't named, such as most elements' outer s, or in no orbital, as between the atoms. Most metals' empty p shells aren't projected on, so their neighbours' counts and shares take in part of that weight.", "The d shell of Lu is wide enough to take in part of the neighbours' states, so its weight in the filled states and at the Fermi level can be too high.", "r²SCAN puts Lu's filled 4f levels too high, so their centre is too shallow.", "These states are calculated without spin–orbit coupling, which would split Lu 4f."], "caution": "The crystal's structure or ground state is in some doubt; see the notes after the results.", "values": {"filled_shells": {"Lu 5d": {"electrons_per_atom": 2.3, "centre_eV": -2.99, "lower_mark_eV": -7.8, "upper_mark_eV": -0.7}, "Lu 4f": {"electrons_per_atom": 14.0, "centre_eV": -5.13, "lower_mark_eV": -5.2, "upper_mark_eV": -5.1}, "Ag 4d": {"electrons_per_atom": 9.7, "centre_eV": -5.63, "lower_mark_eV": -6.5, "upper_mark_eV": -4.2}, "Si 3p": {"electrons_per_atom": 3.3, "centre_eV": -2.9, "lower_mark_eV": -6.2, "upper_mark_eV": -0.9}}, "states_at_the_fermi_level_per_eV_per_atom": 0.13, "mean_states_per_eV_per_atom_in_ranges_from_the_fermi_level": {"−1.5 to 0 eV": 0.39, "−0.3 to 0 eV": 0.13, "0 to 0.3 eV": 0.11, "0 to 1.5 eV": 0.39}, "shares_at_the_fermi_level_percent": {"Lu 5d": 61, "Si 3p": 26, "Ag 4d": 6, "the rest": 8}, "states_at_the_fermi_level_per_eV_per_atom_of_its_element": {"Lu 5d": 0.24, "Lu 4f": 0.001, "Ag 4d": 0.024, "Si 3p": 0.1}}, "structure": {"cell": {"a": 6.908, "c": 4.108}, "sites": [["Lu", "3f", 0.4188, 0, 0], ["Ag", "3g", 0.7488, 0, 0.5], ["Si", "1a", 0, 0, 0], ["Si", "2d", "1/3", "2/3", 0.5]], "relaxed_in": "r²SCAN", "starting_structure": "a calculated one from the Materials Project"}, "ground_state": {"method": "r²SCAN", "program": "our DFT code", "energy_above_hull_meV_per_atom": 0, "magnetic_order": "none"}, "notes_on_the_results": {"notes": ["Within 1.5 eV of the Fermi level the density of states, per eV and atom and averaged over about 0.1 eV, is highest (0.78) at +1.05 eV. Within 1.5 eV of the Fermi level it is lowest (0.11) at +0.20 eV.", "The remaining notes are on the crystal's structure and ground state.", "Learned potentials relaxed some other structures of this formula and put them higher, and DFT didn't calculate them, so one may still be lower."]}, "run_times": {"this_property": ["Our DFT code, r²SCAN single point with density of states (9 atoms, 324 k-points, 1,936-point k-mesh for the density of states): 23 s on 16 vCPUs (AMD EPYC)."]}}